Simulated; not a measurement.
{"material": "amorphous Mg₂Ta₂O₇ on GaN", "family": "amorphous insulators on GaN and silicon carbide", "design": {"channel": "GaN", "host": "Mg", "guest": "Ta", "share": 0.5, "nitrogen": 0}, "what": "one cell of amorphous Mg₂Ta₂O₇", "formula": "Mg20Ta20O70", "method": "Quenched from the melt with the learned potential PET-MAD, which also gave the vibrations, and relaxed with its cell in r²SCAN (our DFT code). The gap with vibrations is from one snapshot, so its difference from the gap at rest is noisy. A gap is at Γ. It passes over one filled level for every 20 anions, and up to as many empty ones that are spread over fewer than ten atoms. The optical permittivity is from r²SCAN in VASP.", "check_against_measurements": {"summary": "Barriers for holes were compared with 18 photoemission values from three groups, mostly of simple oxides on GaN. A change of insulator within one group's values was 0.63 eV off, against 1.03 eV for predicting no change, but among the metal oxides alone it was hardly better than predicting no change. Barriers for electrons failed the same check (1.6 eV off, no better than no change), and oxynitrides, the interface's own dipole and the other properties are unchecked.", "properties": {"barrier for holes": {"bar": "missed, with an error in a change of 0.63 eV, where 0.5 was allowed and predicting no change gives 1.03", "least_change_taken_as_resolved": "0.65 eV"}}, "failed": {"barrier for electrons": "an error in a change of 1.63 eV, against a bar of 0.50 and 1.60 for predicting no change"}}, "known_limit": "Against 12 measured cases on GaN and SiC, ten of this method's conduction edges were within about 0.8 eV, as often high as low. MgO's was about 3 eV too low, and that of an oxide of Al and Ti 1.5 eV too high. So a change in the barrier for electrons between insulators was no better than predicting none.", "caveats": ["By our own rule, a cell is partly crystallised if its cations' strongest Bragg peak is over half a perfect crystal's. Glassy ones have 0.15 to 0.4 of it, and some lie between.", "The hybrid's gaps of these glasses can miss those of real films by about 2 eV either way. Silica's is 9.9 eV against a measured 8.9 (Afanas'ev and Stesmans, 2000), and MgO's barriers on GaN are 2.3 eV for holes and 0.1 for electrons, against a measured 1.2 and 2.8 (Supardan and colleagues, 2019)."], "quench_ps": 14.1, "partly_crystallised": false, "density_g_cm3": 6.104, "optical_permittivity_zz": 3.459, "gap_ev": {"r2scan": 4.539, "hse06": 5.657, "dielectric_dependent_pbe0": 6.804, "dielectric_dependent_pbe0_with_vibrations": 6.489}, "cations": {"Mg": {"anions_around": 4.9, "median_bond_angstrom": 2.038}, "Ta": {"anions_around": 5.8, "median_bond_angstrom": 1.955}}, "largest_force_left_ev_angstrom": 0.041, "structure_from_learned_potential": {"lattice_angstrom": [[11.336, 0.0, 0.0], [0.0, 11.336, 0.0], [0.0, 0.0, 11.336]], "sites_fractional": [["Mg", 0.6823, 0.4941, 0.4069], ["O", 0.7576, 0.5203, 0.2479], ["O", 0.1646, 0.4372, 0.2372], ["Mg", 0.0017, 0.6541, 0.7709], ["O", 0.0599, 0.1137, 0.1354], ["O", 0.9743, 0.132, 0.8974], ["O", 0.8728, 0.9614, 0.72], ["Ta", 0.3409, 0.4224, 0.0564], ["O", 0.5489, 0.7906, 0.3313], ["O", 0.6662, 0.2385, 0.5616], ["O", 0.6083, 0.6787, 0.1181], ["O", 0.0574, 0.6381, 0.0749], ["O", 0.4712, 0.9135, 0.9906], ["O", 0.875, 0.8445, 0.2989], ["Ta", 0.8455, 0.9544, 0.4142], ["Mg", 0.2961, 0.9904, 0.658], ["Ta", 0.184, 0.0084, 0.1732], ["O", 0.3478, 0.0245, 0.1962], ["Mg", 0.8507, 0.6674, 0.2793], ["Ta", 0.1339, 0.7983, 0.4261], ["O", 0.6652, 0.4639, 0.7972], ["Mg", 0.4106, 0.068, 0.932], ["Mg", 0.1788, 0.8259, 0.84], ["O", 0.4016, 0.5678, 0.6298], ["Ta", 0.6168, 0.1878, 0.3967], ["O", 0.0844, 0.3202, 0.0346], ["O", 0.1225, 0.8682, 0.1014], ["O", 0.7498, 0.8831, 0.5226], ["O", 0.9912, 0.4989, 0.8491], ["Ta", 0.0427, 0.4837, 0.0026], ["Ta", 0.443, 0.4274, 0.5039], ["O", 0.2, 0.2261, 0.7835], ["O", 0.6189, 0.7456, 0.6532], ["O", 0.7568, 0.6501, 0.4456], ["Mg", 0.6276, 0.7632, 0.4817], ["Mg", 0.5584, 0.5932, 0.7222], ["O", 0.5227, 0.1761, 0.0019], ["Ta", 0.8997, 0.6176, 0.5349], ["O", 0.6371, 0.9566, 0.1374], ["O", 0.7106, 0.3264, 0.3454], ["O", 0.6225, 0.2423, 0.7742], ["Ta", 0.1309, 0.1098, 0.8695], ["Mg", 0.9868, 0.3972, 0.6864], ["O", 0.9706, 0.5829, 0.3877], ["O", 0.3761, 0.7551, 0.1872], ["Mg", 0.2188, 0.7045, 0.1252], ["Mg", 0.38, 0.1929, 0.2599], ["Ta", 0.6483, 0.1122, 0.0866], ["Ta", 0.4986, 0.6578, 0.2396], ["O", 0.8367, 0.7042, 0.0897], ["Mg", 0.8217, 0.1143, 0.7966], ["O", 0.1512, 0.7086, 0.2869], ["O", 0.8949, 0.4571, 0.0785], ["Ta", 0.2336, 0.5761, 0.6408], ["Ta", 0.2302, 0.2908, 0.6207], ["Mg", 0.0166, 0.9336, 0.6311], ["O", 0.416, 0.0874, 0.7542], ["Ta", 0.5503, 0.1298, 0.6671], ["O", 0.9577, 0.3118, 0.2517], ["O", 0.4677, 0.3038, 0.39], ["O", 0.7459, 0.0992, 0.9544], ["O", 0.2369, 0.0553, 0.9853], ["O", 0.2659, 0.4329, 0.4972], ["O", 0.6475, 0.0061, 0.708], ["O", 0.504, 0.6583, 0.8706], ["O", 0.197, 0.1726, 0.3034], ["O", 0.554, 0.1536, 0.2436], ["O", 0.9789, 0.0267, 0.4829], ["O", 0.2118, 0.6613, 0.4909], ["O", 0.7428, 0.0774, 0.3702], ["O", 0.4141, 0.5207, 0.1643], ["O", 0.0096, 0.7873, 0.8841], ["Ta", 0.9731, 0.7948, 0.0428], ["O", 0.6013, 0.4598, 0.5676], ["O", 0.5193, 0.0888, 0.5015], ["Ta", 0.1143, 0.2868, 0.2009], ["Ta", 0.7435, 0.8453, 0.7194], ["O", 0.1933, 0.9064, 0.5416], ["O", 0.7871, 0.1884, 0.1573], ["O", 0.7193, 0.8196, 0.875], ["O", 0.1454, 0.9427, 0.3223], ["O", 0.8535, 0.2837, 0.732], ["O", 0.2166, 0.5077, 0.9919], ["O", 0.3476, 0.8598, 0.7662], ["O", 0.5086, 0.5504, 0.3799], ["O", 0.8845, 0.9291, 0.058], ["O", 0.1356, 0.9824, 0.763], ["O", 0.077, 0.2974, 0.5728], ["Mg", 0.594, 0.3361, 0.9221], ["Mg", 0.7314, 0.5605, 0.0727], ["O", 0.8326, 0.467, 0.5887], ["O", 0.0401, 0.5576, 0.6184], ["O", 0.2082, 0.4356, 0.723], ["O", 0.8605, 0.7134, 0.6818], ["Mg", 0.4747, 0.9054, 0.1841], ["O", 0.4386, 0.3987, 0.9351], ["Mg", 0.1416, 0.5449, 0.3659], ["Mg", 0.7102, 0.8276, 0.0486], ["Ta", 0.7183, 0.3643, 0.6771], ["Mg", 0.1436, 0.0784, 0.4442], ["O", 0.4185, 0.308, 0.6202], ["O", 0.2727, 0.7494, 0.9648], ["O", 0.1754, 0.6888, 0.742], ["O", 0.989, 0.7864, 0.5085], ["Mg", 0.9029, 0.0993, 0.0529], ["O", 0.2538, 0.135, 0.5642], ["O", 0.3005, 0.277, 0.1287], ["Ta", 0.7985, 0.3593, 0.1949], ["Ta", 0.4156, 0.7887, 0.8971], ["O", 0.6837, 0.3816, 0.0701]]}, "structure_after_r2scan": {"lattice_angstrom": [[11.468, -0.154, 0.279], [-0.154, 11.113, -0.539], [0.279, -0.539, 11.188]], "sites_fractional": [["Mg", 0.6969, 0.4889, 0.4112], ["O", 0.7873, 0.5056, 0.2408], ["O", 0.1391, 0.437, 0.2152], ["Mg", 0.0043, 0.6564, 0.7888], ["O", 0.0514, 0.1226, 0.0861], ["O", 0.9652, 0.1653, 0.8851], ["O", 0.8628, 0.99, 0.7132], ["Ta", 0.3021, 0.4085, 0.0798], ["O", 0.5572, 0.7872, 0.3354], ["O", 0.6679, 0.2329, 0.559], ["O", 0.5921, 0.6281, 0.11], ["O", 0.989, 0.6158, 0.1188], ["O", 0.4941, 0.0056, 0.9317], ["O", 0.8956, 0.8201, 0.2604], ["Ta", 0.8659, 0.9337, 0.4023], ["Mg", 0.2851, 0.991, 0.6672], ["Ta", 0.187, 0.0228, 0.1755], ["O", 0.345, 0.0218, 0.2017], ["Mg", 0.9074, 0.6367, 0.2861], ["Ta", 0.1387, 0.8091, 0.4238], ["O", 0.6432, 0.4768, 0.8039], ["Mg", 0.3965, 0.1542, 0.9299], ["Mg", 0.1756, 0.8407, 0.8684], ["O", 0.3991, 0.5806, 0.6356], ["Ta", 0.6361, 0.1613, 0.3864], ["O", 0.1446, 0.3224, 0.0116], ["O", 0.1106, 0.8774, 0.1209], ["O", 0.7584, 0.879, 0.5081], ["O", 0.0019, 0.4992, 0.8699], ["Ta", 0.0521, 0.4858, 0.0203], ["Ta", 0.444, 0.4268, 0.4844], ["O", 0.2206, 0.2231, 0.8082], ["O", 0.6366, 0.7359, 0.6443], ["O", 0.7817, 0.6453, 0.4375], ["Mg", 0.6409, 0.7466, 0.472], ["Mg", 0.5514, 0.6051, 0.7219], ["O", 0.5185, 0.1994, 0.0592], ["Ta", 0.9108, 0.6132, 0.5372], ["O", 0.5922, 0.9039, 0.0915], ["O", 0.7026, 0.316, 0.3387], ["O", 0.6243, 0.2443, 0.7768], ["Ta", 0.121, 0.1362, 0.9105], ["Mg", 0.0095, 0.3895, 0.6906], ["O", 0.9981, 0.5547, 0.4001], ["O", 0.3848, 0.7571, 0.1993], ["Mg", 0.2329, 0.7249, 0.1223], ["Mg", 0.4242, 0.1934, 0.2232], ["Ta", 0.6209, 0.067, 0.0525], ["Ta", 0.4917, 0.6482, 0.243], ["O", 0.8052, 0.6996, 0.0345], ["Mg", 0.8198, 0.1507, 0.7884], ["O", 0.1632, 0.7002, 0.283], ["O", 0.9446, 0.3606, 0.0843], ["Ta", 0.2355, 0.5852, 0.6353], ["Ta", 0.2505, 0.2666, 0.6502], ["Mg", 0.0168, 0.95, 0.6529], ["O", 0.4095, 0.1137, 0.7405], ["Ta", 0.5553, 0.1219, 0.66], ["O", 0.9339, 0.2882, 0.2814], ["O", 0.4785, 0.2899, 0.3763], ["O", 0.7294, 0.0917, 0.9294], ["O", 0.2453, 0.0695, 0.9989], ["O", 0.2843, 0.455, 0.4624], ["O", 0.6304, 0.9906, 0.6974], ["O", 0.5189, 0.7129, 0.8777], ["O", 0.1313, 0.1613, 0.2915], ["O", 0.5618, 0.0869, 0.2488], ["O", 0.9758, 0.0246, 0.4889], ["O", 0.2109, 0.6735, 0.4967], ["O", 0.7683, 0.0615, 0.3636], ["O", 0.3804, 0.5108, 0.1944], ["O", 0.021, 0.777, 0.9238], ["Ta", 0.9355, 0.8013, 0.0725], ["O", 0.5966, 0.4592, 0.5669], ["O", 0.5313, 0.0728, 0.4905], ["Ta", 0.0739, 0.2799, 0.1918], ["Ta", 0.751, 0.8547, 0.7098], ["O", 0.1684, 0.899, 0.574], ["O", 0.7551, 0.1668, 0.1422], ["O", 0.7242, 0.8376, 0.8642], ["O", 0.1651, 0.9497, 0.3382], ["O", 0.8493, 0.3127, 0.7239], ["O", 0.2123, 0.5488, 0.0257], ["O", 0.3529, 0.8675, 0.7549], ["O", 0.5282, 0.5516, 0.3805], ["O", 0.8699, 0.9429, 0.0633], ["O", 0.1261, 0.9934, 0.7992], ["O", 0.0983, 0.2629, 0.5851], ["Mg", 0.5871, 0.3497, 0.9338], ["Mg", 0.7409, 0.551, 0.0848], ["O", 0.8174, 0.4756, 0.5785], ["O", 0.0343, 0.5539, 0.6321], ["O", 0.2048, 0.4357, 0.704], ["O", 0.8892, 0.7389, 0.6803], ["Mg", 0.4813, 0.9129, 0.2376], ["O", 0.4084, 0.357, 0.9565], ["Mg", 0.172, 0.5438, 0.3594], ["Mg", 0.6511, 0.7584, 0.9964], ["Ta", 0.7092, 0.3766, 0.6742], ["Mg", 0.1232, 0.1144, 0.4589], ["O", 0.408, 0.3223, 0.6121], ["O", 0.2972, 0.8118, 0.9828], ["O", 0.1812, 0.6926, 0.7583], ["O", 0.9785, 0.7872, 0.4658], ["Mg", 0.8784, 0.102, 0.0228], ["O", 0.2648, 0.118, 0.5546], ["O", 0.2893, 0.2684, 0.1618], ["Ta", 0.7964, 0.3335, 0.1863], ["Ta", 0.4285, 0.8493, 0.8904], ["O", 0.7106, 0.3791, 0.0517]]}, "run_times": ["r²SCAN and HSE06 on the channel's crystal in our DFT code (4 atoms): 11 s on 16 vCPUs (Intel Xeon).", "melt, quench and vibrations of the glass with PET-MAD, 6 runs (110 atoms): 1,496 to 3,610 s each on 4 vCPUs (AMD EPYC).", "r²SCAN relaxation of the glass in our DFT code, 6 runs (110 atoms): 138 to 618 s each on 16 vCPUs (AMD EPYC, Intel Xeon).", "levels of the glass in our DFT code, once with HSE06 and twice with dielectric-dependent PBE0, 6 runs (110 atoms): 251 to 332 s each on 16 vCPUs (AMD EPYC).", "melt and quench of the insulator on the channel with PET-MAD, 10 runs (287 atoms): 865 to 2,261 s each on 16 vCPUs (AMD EPYC, Intel Xeon).", "r²SCAN relaxation of the stack in our DFT code, 10 runs (377 atoms): 308 to 998 s each on 16 vCPUs (AMD EPYC, Intel Xeon)."]}